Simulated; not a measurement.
{"formula": "Li2VPN4", "space_group": "I-4", "property": "orbital make-up of the electronic states", "method": {"name": "r²SCAN, with Löwdin's projections of the states", "program": "our DFT code", "known_error": "In our tests on 61 crystals, our DFT code and VASP agreed within 0.05 eV on a centre and 1 point on a share nine times in ten, but another choice of orbitals often changes a share by 10 to 60% of itself, and typically moves a centre by 0.1 eV, or by 0.3 for an early metal's d and 0.7 for a metal's p."}, "notes": ["Our DFT code projects the states on free atoms' orbitals, made orthogonal by Löwdin's method, and our own script averages over energy, so counts and shares are approximate.", "A shell's centre is the mean energy of the middle 80% of its filled states, over all its element's atoms, and its marks are the means around their 10% and 90% points. Its count includes its share of the bonds, so a formally empty shell has one too.", "What a shell has below the lowest energy that is counted, as in the 2s bands of N, O and F, is left out, so its count can be short.", "Energies are from the valence-band top, and states are counted down to −12 eV. A shell may have gaps between its marks, so its centre is a mean and needn't be a level. Weight in a distant band can pull a mark far out, and the centre too.", "The shares of the highest filled and the lowest empty state are means over any states that are degenerate with them. Those within 0.3 eV can differ, since a flatter band nearby can outweigh that state.", "The rest of the states lies in shells that aren't named, such as most elements' outer s, or in no orbital, as between the atoms. Most metals' empty p shells aren't projected on, so their neighbours' counts and shares take in part of that weight.", "The remaining notes are on the crystal's structure and ground state.", "The gap in r²SCAN is typically 20 to 30% too narrow, by our tests."], "values": {"filled_shells": {"V 3d": {"electrons_per_atom": 3.2, "centre_eV": -3.0, "lower_mark_eV": -5.7, "upper_mark_eV": -1.0}, "P 3p": {"electrons_per_atom": 1.1, "centre_eV": -4.93, "lower_mark_eV": -5.3, "upper_mark_eV": -3.3}, "N 2p": {"electrons_per_atom": 4.3, "centre_eV": -2.51, "lower_mark_eV": -5.5, "upper_mark_eV": -0.4}}, "shares_within_0.3_eV_of_the_valence_band_top_percent": {"N 2p": 92, "V 3d": 4, "the rest": 4}, "shares_within_0.3_eV_of_the_conduction_band_bottom_percent": {"V 3d": 78, "N 2p": 8, "P 3p": 1, "the rest": 13}, "shares_of_the_highest_filled_state_percent": {"N 2p": 95, "V 3d": 1, "the rest": 3}, "shares_of_the_lowest_empty_state_percent": {"V 3d": 80, "N 2p": 5, "the rest": 15}}, "structure": {"cell": {"a": 4.576, "c": 7.958}, "sites": [["Li", "2a", 0, 0, 0], ["Li", "2c", 0, 0.5, 0.25], ["V", "2b", 0, 0, 0.5], ["P", "2d", 0, 0.5, 0.75], ["N", "8g", 0.1776, 0.2669, 0.6305]], "relaxed_in": "r²SCAN", "starting_structure": "a calculated one from the Alexandria database"}, "ground_state": {"method": "r²SCAN", "program": "our DFT code", "energy_above_hull_meV_per_atom": 40, "magnetic_order": "none"}, "run_times": {"this_property": ["Our DFT code, r²SCAN single point with density of states (8 atoms, 7×7×7 k-mesh, 14×14×14 k-mesh for the density of states): 15 s on 16 vCPUs (Intel Xeon)."]}}